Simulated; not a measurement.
{"formula": "ZrCoBi", "space_group": "F-43m", "property": "Seebeck coefficient against doping and temperature", "of": {"carriers": "holes"}, "method": {"name": "Boltzmann equation at a constant relaxation time, on HSE06's bands with spin–orbit coupling", "program": "The DFT code and BoltzTraP2 26.3.1", "known_error": "In our only tests with gaps over 1 eV in r²SCAN, on three oxides and TiCoSb, whose gaps reach 2.2 eV, it fell short of all 14 measured coefficients, typically by a third. Our tests had bands that were fitted to HSE06's levels at fewer k-points."}, "notes": ["In an intermetallic compound of a transition metal, HSE06 can make the gap far too wide.", "Each mass is that of one parabolic band with as many holes and the same conductivity or Seebeck coefficient. Those are of the holes alone, and count the undoped crystal's own among them.", "While one sign of carrier conducts, the coefficient depends on how the relaxation time changes with energy, and not on its length. The second set of values has scattering in proportion to the density of states, which in doped crystals missed measurements by more, nearly always falling short, and sometimes had the wrong sign.", "Doping only moves the Fermi level in the static crystal's bands, which is crude at 10²¹ per cm³. Phonon drag and polarons are left out, and whether the crystal can be so doped or so heated isn't calculated."], "caution": "Some of these results are doubtful; see the notes after them.", "values": {"net_doping_per_cm3": [1e+18, 1e+19, 1e+20, 1e+21], "seebeck_coefficient_microvolt_per_K": {"300 K": [526, 330, 154, 74], "600 K": [653, 456, 269, 145], "900 K": [714, 555, 363, 204]}, "seebeck_coefficient_with_scattering_by_density_of_states_microvolt_per_K": {"300 K": [467, 272, 102, -14], "600 K": [561, 364, 174, 25], "900 K": [608, 431, 237, 70]}, "conductivity_over_relaxation_time_1e18_per_ohm_m_s": {"300 K": [0.036, 0.35, 3.5, 29], "600 K": [0.032, 0.32, 3.1, 26], "900 K": [0.028, 0.27, 2.6, 23]}, "undoped_seebeck_coefficient_microvolt_per_K": {"600 K": 114, "900 K": -4}, "undoped_seebeck_coefficient_with_scattering_by_density_of_states_microvolt_per_K": {"600 K": 570, "900 K": 194}, "undoped_conductivity_over_relaxation_time_1e18_per_ohm_m_s": {"600 K": 7.3e-05, "900 K": 0.0078}, "undoped_carriers_of_each_sign_per_cm3": {"600 K": 1300000000000000.0, "900 K": 1.5e+17}, "fermi_level_below_the_valence_band_top_eV": {"300 K": [-0.09, -0.03, 0.05, 0.21], "600 K": [-0.25, -0.13, 0.0, 0.18], "900 K": [-0.44, -0.27, -0.08, 0.13]}, "conductivity_mass_in_electron_masses": {"300 K": [0.79, 0.8, 0.82, 0.98], "600 K": [0.88, 0.89, 0.91, 1.1], "900 K": [1.1, 1.1, 1.1, 1.2]}, "seebeck_mass_in_electron_masses": {"300 K": [1.3, 1.3, 1.4, 2.5], "600 K": [1.7, 1.7, 1.8, 2.9], "900 K": [2.5, 2.5, 2.6, 3.3]}, "highest_power_factor_over_relaxation_time_1e10_W_per_m_K2_s": {"300 K": 16, "600 K": 55, "900 K": 96}, "doping_at_that_power_factor_per_cm3": {"300 K": 1e+21, "600 K": 1e+21, "900 K": 1e+21}, "seebeck_coefficient_at_that_power_factor_microvolt_per_K": {"300 K": 74, "600 K": 145, "900 K": 204}, "with_a_coefficient_of_at_least_100_microvolt_per_K": {"highest_power_factor_over_relaxation_time_1e10_W_per_m_K2_s": {"300 K": 9.1}, "doping_at_that_power_factor_per_cm3": {"300 K": 3e+20}, "seebeck_coefficient_at_that_power_factor_microvolt_per_K": {"300 K": 101}}, "gap_of_these_bands_eV": 1.24}, "structure": {"cell": {"a": 6.184}, "sites": [["Zr", "4a", 0, 0, 0], ["Co", "4c", 0.25, 0.25, 0.25], ["Bi", "4b", 0.5, 0.5, 0.5]], "relaxed_in": "r²SCAN", "starting_structure": "a calculated one from the Materials Project"}, "ground_state": {"method": "r²SCAN", "program": "dft", "energy_above_hull_meV_per_atom": 0, "magnetic_order": "none"}, "notes_on_the_results": {"notes": ["HSE06's levels were calculated at every k-point. A rough fit to them, from r²SCAN's bands, served only to choose the first of those k-points.", "The bands have a gap of 1.24 eV, against a gap of 1.10 eV in r²SCAN with spin–orbit coupling.", "Within 0.3 eV of their top, the valence bands have maxima at Γ (one valley, shared by 2 bands), at L (4 valleys, 0.22 eV lower) and at Γ (one valley, 0.27 eV lower). Valleys with a barrier of under 15 meV between them count as one. Where two bands cross, the interpolation can make the crossing look like a valley.", "The sums count the calculated bands' states within 1.2 eV of the band edges, with BoltzTraP2's limit on the Fermi function's argument (fd._FD_XMAX) set to 60. For the second set, our script finds the mean squared velocity at each energy in bins of 0.005 meV, on up to eight randomly shifted k-meshes.", "BoltzTraP2 interpolated the bands from 160 k-points that symmetry leaves distinct, and misses further points near the edges by about 2 meV. As a check, the sums were repeated with those further points in the interpolation, with other random shifts. That changes the given tables of Seebeck coefficients and conductivities by 4% or less, with a coefficient's size taken as at least 86 μV/K and at most 500.", "The undoped crystal's own electrons and holes change the coefficient by 10 μV/K or more up to 10¹⁸ per cm³ at 900 K, and the second set's often at heavier doping and lower temperature too. Those values hang on the gap, and on giving electrons and holes the same relaxation time.", "The undoped values hang on the gap, and the coefficient above all on the assumption that electrons and holes have the same relaxation time. At 900 K the two sets disagree even in its sign, so the bands alone don't settle it. At 600 K they hold only for a perfect crystal, since a real one's defects can outnumber so few carriers. At 300 K so few carriers cross the gap that they aren't given.", "The highest power factor is sought among the dopings of 10¹⁷ to 10²¹ per cm³ that give the coefficient the carriers' own sign, and leave the Fermi level within 0.5 eV of the gap. At 300, 600 and 900 K it is still rising at one of those limits. At 300 K its coefficient is under 100 μV/K in size, so the carriers' own conduction of heat would leave a poor thermoelectric.", "The remaining notes are on the crystal's structure and ground state.", "Spin–orbit coupling narrows the gap in r²SCAN little, if at all. In our tests on such compounds of Pb, Bi or Po, that gap was typically 20 to 30% narrower than HSE06's, which may itself be too wide."]}, "run_times": {"this_property": ["r²SCAN+SOC single point with band energies, 7 runs (3 atoms, 6×6×6 k-mesh): from 7 s (bands at 6 k-points) to 26 s (bands at 149 k-points) on 4 vCPUs (AMD EPYC), summing to 87 s.", "Gaussian-process model of a hybrid's correction to the bands, 3 runs: 2 s each on 4 vCPUs, summing to 6 s.", "HSE06+SOC single point with band energies, 3 runs (3 atoms, 5×5×5 k-mesh, light settings): from 55 s (bands at 28 k-points) to 10 min (bands at 211 k-points) on 16 vCPUs, summing to 13 min.", "BoltzTraP2, band interpolation and Boltzmann transport, 2 runs (3 atoms, 10 bands): 23 s (160 irreducible k-points) and 26 s (200 irreducible k-points) on 4 vCPUs (AMD EPYC).", "BoltzTraP2, band interpolation and search for valleys (3 atoms, 10 bands, 160 irreducible k-points): 9 s on 4 vCPUs (AMD EPYC).", "Together these used 3.5 vCPU-hours."]}}